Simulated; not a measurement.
{"guest": "O", "face": "CoSi₂(111)", "about": "O on the face and between the atoms under it. That bears on whether it gathers at the face of a growing film of CoSi2, or is buried in it. The face was cut from the crystal with a = 5.35 Å, with Si outermost. ", "coverage": "5 O atoms in the cell, or 10.1 on each nm². One goes under the face while the others stay on their sites.", "method": "Plane-wave PAW DFT in VASP 6.6.1, with its usual datasets at 450 eV. rev-vdW-DF2 made the structures, from the proposals of the learned potential PET-MAD. RPBE, BEEF-vdW and r²SCAN+rVV10 are single points on those, with all lengths scaled to each one's own lattice. The face is an ideal one, in a small cell with no other defect, and energies are electronic unless they say otherwise. The slab is Co16Si32, 10.7 Å thick with its lowest 12 atoms held, in a cell of 0.50 nm² by 24.3 Å. Its k-mesh is 3×3 for structures and 5×5 for energies, which are extrapolated from a Gaussian smearing of 0.2 eV, and have a dipole correction. The slab's runs have no spin, and each state was tested for a magnet from one start in rev-vdW-DF2. Against rev-vdW-DF2's, lengths are +0.7% in RPBE, +0.2% in BEEF-vdW, -0.7% in r²SCAN+rVV10. A depth is measured from the surface that a ball of radius 4 Å traces as it rolls over the film's nuclei. An atom is on the face where that is negative, shallow down to 2.58 Å, and deep from there to 5.16 Å.", "search": "PET-MAD relaxed 64 layers on the lone atom's sites, and DFT 4 of them. The layer is the lowest whose atoms all stay apart and on the face. It was then lowered by 2 moves of a single atom each to a better site on the face. The atom that goes under is PET-MAD's most weakly bound, among those whose removal moves no other by over 0.9 Å, if there are any. PET-MAD relaxed 480 starts of that atom, on the face and under it, and found 94 minima that leave the other atoms on their sites. DFT relaxed the lowest few of each zone, and also started in up to three shallow holes where PET-MAD has no minimum. A zone's state is the lowest that ended there. Any structure in which whole planes of the film had slid was set aside, even if lower, since these values are for the unfaulted film. PET-MAD then tried 96 bands between near minima, and 48 pushes of the atom. A top is the highest saddle that DFT converged on the lowest route that was found between two states, and was followed down on both sides. A route may begin at any site on the face whose depth is less than −0.8 Å, since moves along the face are taken to be easier. A lower state or route may exist, and a hop this near the face needn't have the bulk's barrier. Last, as a test, each buried state with a film atom over 0.6 Å off its clean site was shaken at random, by about 0.08 Å an atom, and relaxed again. One such shake can miss an unstable state.", "known_errors": ["Our check against measurements, mostly quoted ones, had only lone atoms in pure metals, with no halogen and only two on a lattice site. It added the interstitials' zero-point energies. For the deepest H's energy against the enthalpy of solution in the bulk, in 14 cases (H), rev-vdW-DF2 was off by a mean 0.11 eV (24% of their mean size), and by 21% in the changes between them, which met our mark. The first figure is 42% in RPBE, 52% in BEEF-vdW and 23% in r²SCAN+rVV10. For the face's state against the deepest, beside the enthalpy of segregation, in 15 cases (C, S, Si and H), rev-vdW-DF2 was off by a mean 0.29 eV (23% of their mean size), and by 56% in the changes between them, which missed our mark. The first figure is 25% in RPBE, 25% in BEEF-vdW and 30% in r²SCAN+rVV10. Those on a lattice site were off by 0.70 eV (50%) and 0.75 eV (79%), against measurements that we had marked beforehand as weak.", "For the barriers against measured ones, most of which are of diffusion in the bulk and were set beside the inner hop's, in 15 cases (C, H, N and O), rev-vdW-DF2 was off by a mean 0.24 eV (18% of their mean size), and by 34% in the changes between them, which missed our mark. The first figure is 17% in RPBE, 19% in BEEF-vdW and 19% in r²SCAN+rVV10.", "In random samples, the differences between a case's states and tops moved by a mean 0.01 eV (1% of their mean size) and at most 0.10 eV, in 174 cases, with two more k-points each way in rev-vdW-DF2. Lone atoms' formation energies then moved by a mean 0.01 eV (1% of their mean size) and at most 0.14 eV, in 171 cases. The Bader charges' grid wasn't tested.", "Our DFT code, a second code with its own datasets, differed on the energies between states and tops by a mean 0.02 eV (1% of their mean size) and at most 0.14 eV, in 122 cases, and in r²SCAN+rVV10 by a mean 0.02 eV (1% of their mean size) and at most 0.15 eV, in 122 cases. It didn't repeat the formation energies.", "On lattice sites, a larger slab moved those differences in rev-vdW-DF2 by a mean 0.11 eV (13% of their mean size) and at most 0.53 eV, in 18 cases, and the formation energies by a mean 0.09 eV (5% of their mean size) and at most 0.59 eV, in 20 cases.", "Between the atoms, a larger slab moved those differences in rev-vdW-DF2 by a mean 0.08 eV (4% of their mean size) and at most 0.37 eV, in 9 cases, and the formation energies by a mean 0.05 eV (4% of their mean size) and at most 0.20 eV, in 9 cases.", "With three times the starts, on the same potential, 1 of 119 states and 1 of 15 tops were new or over 0.05 eV lower."], "states": {"on the face": {"mean_formation_energy_eV": {"from": "H2O less H2, in the gas", "rev-vdW-DF2": -0.67, "RPBE": -0.35, "BEEF-vdW": -0.63, "r²SCAN+rVV10": -0.75, "range": "0.40 eV, 67% of their mean size", "signs": "agree"}, "in_rev-vdW-DF2": {"depth_Å": -0.97, "height_over_the_clean_face's_outermost_atoms_Å": 0.82, "nearest_neighbours_Å": {"Si": [1.7, 1.71]}, "nearest_other_guest_Å": 2.56, "bader_charge_e": -1.48, "largest_move_of_a_film_atom_Å": 2.38, "strain_energy_of_the_film_without_its_guests_on_the_structures_mesh_eV": 3.68, "wavenumbers_cm-1": "258 460 718", "it_and_its_neighbours_Å": "O 0.00 0.00 0.82; Si -1.00 -1.06 -0.05; Si 0.12 1.69 0.57; O 0.38 -3.76 1.17; O 1.81 1.78 0.48; O -0.68 2.29 1.91; O 2.23 -1.74 1.37"}}, "shallow": {"energy_over_that_on_the_face_eV": {"rev-vdW-DF2": 0.93, "RPBE": 1.1, "BEEF-vdW": 1.06, "r²SCAN+rVV10": 0.94, "range": "0.17 eV, 17% of their mean size", "signs": "agree"}, "in_rev-vdW-DF2": {"depth_Å": 1.42, "height_over_the_clean_face's_outermost_atoms_Å": -2.11, "nearest_neighbours_Å": {"Si": [1.68, 1.69], "Co": [1.97]}, "nearest_other_guest_Å": 2.62, "bader_charge_e": -1.57, "largest_move_of_a_film_atom_Å": 2.08, "strain_energy_of_the_film_without_its_guests_on_the_structures_mesh_eV": 4.84, "wavenumbers_cm-1": "212 503 777", "it_and_its_neighbours_Å": "O 0.00 0.00 -2.11; Si 0.16 1.60 -2.60; Si -0.02 -0.92 -0.70; Co 0.08 -1.07 -3.76; O 1.87 0.70 0.88; O -0.51 0.31 0.44; O -3.05 0.12 1.74; O -0.14 -3.82 1.62"}}, "deep": {"energy_over_that_on_the_face_eV": {"rev-vdW-DF2": 1.36, "RPBE": 1.47, "BEEF-vdW": 1.49, "r²SCAN+rVV10": 1.51, "range": "0.15 eV, 10% of their mean size", "signs": "agree"}, "in_rev-vdW-DF2": {"depth_Å": 2.78, "height_over_the_clean_face's_outermost_atoms_Å": -3.39, "nearest_neighbours_Å": {"Si": [1.69, 1.71], "Co": [1.9]}, "nearest_other_guest_Å": 4.72, "bader_charge_e": -1.55, "largest_move_of_a_film_atom_Å": 2.29, "strain_energy_of_the_film_without_its_guests_on_the_structures_mesh_eV": 4.95, "wavenumbers_cm-1": "275 618 705", "it_and_its_neighbours_Å": "O 0.00 0.00 -3.39; Si 1.57 -0.13 -2.78; Si -0.50 -1.19 -4.51; Co -0.93 1.66 -3.34; O 1.32 3.12 1.15; O -1.00 2.31 0.60; O 0.23 -4.06 1.72; O -0.66 -1.41 1.49"}}}, "barriers": {"rates": "By transition-state theory for one atom, at kT/h over the highest in free energy of the top and the two states, with no tunnelling or count of equivalent paths. Only that atom vibrates, harmonically and as in rev-vdW-DF2, with modes under 50 cm⁻¹ raised to that. At a top it has the two modes across its own motion.", "°C": [200, 300, 400], "from the face to the shallow state": "Unknown, which doesn't show that it's high. The search with the potential found no route.", "from the shallow state to the deep state": {"route": "PET-MAD's route has 6 saddles, of which DFT tried the highest 4.", "inward": {"no_single_barrier_or_rate": "In rev-vdW-DF2 on the structures' mesh, the route passes a minimum 0.38 eV under this state, at a depth of 3.3 Å, from which it has to climb 1.22 eV. That minimum would hold the atom, and the top's height wouldn't give the time that this way takes.", "top_over_this_state_eV": {"rev-vdW-DF2": 0.82, "RPBE": 0.8, "BEEF-vdW": 0.87, "r²SCAN+rVV10": 1.04, "range": "0.24 eV, 27% of their mean size"}}, "outward": {"no_single_barrier_or_rate": "In rev-vdW-DF2 on the structures' mesh, the route passes a minimum 0.89 eV under this state, at a depth of 3.3 Å, from which it has to climb 0.82 eV. That minimum would hold the atom, and the top's height wouldn't give the time that this way takes.", "top_over_this_state_eV": {"rev-vdW-DF2": 0.39, "RPBE": 0.43, "BEEF-vdW": 0.44, "r²SCAN+rVV10": 0.46, "range": "0.07 eV, 16% of their mean size"}}, "top_in_rev-vdW-DF2": {"depth_Å": 2.95, "height_over_the_clean_face's_outermost_atoms_Å": -3.35, "nearest_neighbours_Å": {"Si": [1.69, 1.72], "Co": [1.9]}, "nearest_other_guest_Å": 5.12, "bader_charge_e": -1.55, "largest_move_of_a_film_atom_Å": 2.21, "strain_energy_of_the_film_without_its_guests_on_the_structures_mesh_eV": 5.42, "wavenumbers_cm-1": "288 696", "it_and_its_neighbours_Å": "O 0.00 0.00 -3.35; Si 1.57 -0.14 -2.73; Si -0.55 -1.15 -4.50; Co -0.93 1.64 -3.52; O 1.27 2.95 1.02; O -1.05 2.54 0.97; O 0.14 -4.14 1.72; O -0.78 -1.52 1.47"}, "minima_on_its_two_sides_in_rev-vdW-DF2": {"outer": {"is": "with one of the film's atoms moved by over 1.5 Å", "depth_Å": 3.3, "eV_against_the_top_on_the_structures_mesh": -1.22}, "inner": {"is": "deep", "depth_Å": 2.78, "eV_against_the_top_on_the_structures_mesh": -0.32}}}}, "doubts": ["Some of these results are doubtful; see the notes after them."], "notes_on_the_results": {"doubts": ["The layer has rebuilt the face, with one of the film's atoms 2.4 Å off its clean site. The film's sites are counted from that form, and other such forms may be lower.", "The state on the face isn't the lowest that was found. A structure with one of the film's atoms moved by over 1.5 Å lies 0.84 eV lower, in rev-vdW-DF2 on the structures' mesh, and such structures weren't sought for themselves.", "The shallow state isn't the lowest that was found. A structure with one of the film's atoms moved by over 1.5 Å lies 1.99 eV lower, in rev-vdW-DF2 on the structures' mesh, and such structures weren't sought for themselves.", "The deep state isn't the lowest that was found. A structure with one of the film's atoms moved by over 1.5 Å lies 0.89 eV lower, in rev-vdW-DF2 on the structures' mesh, and such structures weren't sought for themselves.", "The top before the deep state is mainly a motion of other atoms than the one that goes in, so its prefactors are rough."]}, "run_times": ["rev-vdW-DF2 single points on a crystal at several volumes in VASP (3 atoms): 390 s on 16 vCPUs (AMD EPYC).", "RPBE single points on a crystal at several volumes in VASP (3 atoms): 37 s on 16 vCPUs (AMD EPYC).", "BEEF-vdW single points on a crystal at several volumes in VASP (3 atoms): 445 s on 16 vCPUs (AMD EPYC).", "r²SCAN+rVV10 single points on a crystal at several volumes in VASP (3 atoms): 148 s on 16 vCPUs (AMD EPYC).", "a search with the learned potential PET-MAD, 12 runs (48 to 53 atoms): 26 to 8,370 s each on 16 vCPUs (AMD EPYC, Intel Xeon).", "rev-vdW-DF2 relaxation of a slab in VASP, with the learned potential PET-MAD choosing the steps, 29 runs (48 to 53 atoms): 283 to 1,567 s each on 16 vCPUs (AMD EPYC, Intel Xeon).", "rev-vdW-DF2 single point on a slab in VASP, with Bader's charges by critic2, 8 runs (48 to 53 atoms): 391 to 861 s each on 16 vCPUs (AMD EPYC, Intel Xeon).", "RPBE, BEEF-vdW and r²SCAN+rVV10 single points on a slab in VASP, 5 runs (48 to 53 atoms): 1,570 to 3,060 s each on 16 vCPUs (AMD EPYC, Intel Xeon).", "rev-vdW-DF2 test for spin in VASP (48 atoms): 543 s on 16 vCPUs (Intel Xeon).", "rev-vdW-DF2 test for spin, force constants of a guest, and single point without it in VASP, 4 runs (53 atoms): 929 to 1,530 s each on 16 vCPUs (AMD EPYC).", "rev-vdW-DF2 search for a saddle in VASP, with the learned potential PET-MAD choosing the steps, 4 runs (53 atoms): 630 to 1,303 s each on 16 vCPUs (AMD EPYC, Intel Xeon).", "rev-vdW-DF2 relaxations from a saddle's two sides in VASP, with the learned potential PET-MAD choosing the steps (53 atoms): 2,189 s on 16 vCPUs (AMD EPYC).", "rev-vdW-DF2 relaxation of a molecule, and its single points in four functionals, in VASP, 2 runs (2 to 3 atoms): 132 to 209 s each on 16 vCPUs (AMD EPYC)."]}